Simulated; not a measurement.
{"formula": "TiMn2P12", "space_group": "C2/c", "property": "magnetic moments under pressure", "method": {"name": "r²SCAN, from cells of slightly less and more volume with the shape and atoms relaxed, at 0 K", "program": "dft", "known_error": "In our tests of r²SCAN on three strongly magnetic metals, the net moment's fall with pressure was within 12% of the measured one in two of them, but three times too small in YFe₂, and in 29 crystals whose d ln m/d ln V was 1 or more, another meta-GGA found no magnetic order in half, and typically differed by a factor of two in the rest."}, "notes": ["The remaining notes are on the crystal's structure and ground state.", "r²SCAN can give a metal moments that are too large, or that the real one lacks, and can choose the wrong order."], "caution": "The crystal's structure or ground state is in some doubt; see the notes after the results.", "structure": {"cell": {"a": 16.037, "b": 5.792, "c": 10.645, "beta": 115.22}, "sites": [["Ti", "4e", 0, 0.1972, 0.25], ["Mn", "8f", 0.1829, 0.3103, 0.0462], ["P", "8f", 0.0326, 0.4495, 0.9281], ["P", "8f", 0.0627, 0.148, 0.667], ["P", "8f", 0.1173, 0.0509, 0.508], ["P", "8f", 0.1572, 0.3254, 0.2438], ["P", "8f", 0.1782, 0.3266, 0.8364], ["P", "8f", 0.2261, 0.3202, 0.5744]], "relaxed_in": "r²SCAN", "starting_structure": "a calculated one from the Materials Project"}, "values": {"log_moment_slope_with_log_volume": 2.64, "hydrostatic_bulk_modulus_GPa": 127}, "ground_state": {"method": "r²SCAN", "program": "dft", "energy_above_hull_meV_per_atom": 5, "magnetic_order": "ferromagnetic"}, "notes_on_the_results": {"notes": ["With 2% less and more volume (steps of 0.02 in ln V), and the shape and atoms relaxed, in the same magnetic order, the pressure changes by +2.65 and −2.42 GPa, which is a bulk modulus of 127 GPa. Each 1% of volume changes a by 0.36%, b by 0.31% and c by 0.34%, and the angles too.", "The integral of the spin density's size, which is 0.09 μB per atom, changes by −5.25% when squeezed and by +5.32% when stretched, so d ln m/d ln V is 2.64. The net moment changes by +0.004 and −0.006 μB per formula unit.", "The remaining notes are on the crystal's structure and ground state.", "In its magnetic order, a distortion shifts atoms by up to 0.03 Å, which is averaged out in the structure that is given.", "The ground state's bands, in r²SCAN, touch or overlap only slightly, and that functional can close a real gap."]}, "run_times": {"this_property": ["r²SCAN relaxation in a fixed cell, 9 runs (60 atoms, 112 k-points, spin-polarised): from 7.0 min (3 steps) to 15 min (5 steps) on 16 vCPUs (AMD EPYC), summing to 97 min."]}}